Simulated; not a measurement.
{"material": "A monolayer of Ga₂S₃, of α-In₂Se₃'s type, at +1% biaxial strain", "series": ["A monolayer of Ga₂S₃: the biaxial strain changes"], "method": "Plane-wave PAW DFT in VASP, with static nuclei and a dipole correction, for a free-standing layer. It's relaxed in r²SCAN+rVV10 at 600 eV and 9×9 k-points, and everything is relaxed again in each of r²SCAN, PBEsol and LDA. The strain is from each method's own relaxed lattice (positive is tensile), and is held. No larger cell was tried, so an antipolar or other form could lie lower. HSE06 gives single points on the r²SCAN+rVV10 structures, at 350 eV and 9×9 k-points. Levels are generalised Kohn–Sham ones, on the mesh and the lines of symmetry, or for HSE06 on its mesh and at the main method's edges and valleys. Spin–orbit coupling is left out unless it's named, and starts with spin were tried in r²SCAN+rVV10. The layer's type of structure is assumed, and it may never have been made in that form. The polar form is tested by shaking it and relaxing it again without symmetry, in one cell. A reversal is the same in every cell, on the polar form's lattice. Its path is a climbing-image elastic band without symmetry, by way of the lowest of several forms that lie midway between the polarities. Any other of those that lies under that band's top gets a band too, and the lowest top, to within 1%, is the barrier. It's tested for a lower way beside it, by its curvatures or, if it's a midway form, by a shake. HSE06's barrier is only the highest of its energies at the summits and wells of r²SCAN+rVV10's path, and not its own saddle's. Real layers switch by nuclei and moving walls, so the barrier gives no coercive field or Curie temperature. The FFT grids are set by hand, so that compared runs share them, and VASP warns wherever one is under its accurate size.", "definitions": "The cell is hexagonal, with 5 atoms. In the polar form the planes are stacked as AbBcA from the bottom, so that the lower metal is fourfold and the upper one sixfold, and reversal swaps those. The polar shift is the middle anion's height over the metals' mean. A metal counts as sixfold if its second distance to that anion is under 1.38 times its first, unless both metals' are over 1.3 times and they have slid over 0.3 of the lattice constant from the stacking AbCaB. The potential's step is the electrostatic potential in the vacuum above less that below, and so is positive where the dipole points up. An electron's vacuum level is that much higher below than above. The polarisation is the dipole per area, which is ε₀ times the step. The barrier is the top of the path over the polar form, with that form's lattice held.", "known_errors": ["Against measurements, r²SCAN+rVV10's mean absolute error, as a share of their mean, is 0.4% for lattice constants (16 values; 8% in changes between like cases, with 15 of 16 the right way; mark met); 21% for polar displacements in the types of NbOI₂ and CuInP₂S₆ (8 values, mostly too low; 33% in changes between like cases, with 5 of 5 the right way; mark missed); 5% for the metals' pairing in NbOI₂'s type (3 values, mostly too high; 16% in changes between like cases, with 3 of 3 the right way; mark met); and it's right on whether one cell is polar, antipolar or centred for 17 of 17 compounds (mark met). The marks are our own, and were set beforehand. Nearly all those measurements are of bulk crystals, and some at room temperature. They don't include the lattices of SnS, SnSe, GeS or GeSe, on which the methods differ far more.", "Polarisations and barriers weren't checked against measurements. In an early sample of these monolayers, r²SCAN+rVV10's barriers differ from the RPA's by 4.6% (4 cases, mostly above, and 8% at worst). A barrier depends steeply on the lattice. Repeats with other shakes and four times the search found no lower form, and moved the relaxed barriers by up to 0.2 meV a cell in SnS, GeSe and In₂Se₃, and 2.5 meV (0.9%) in CuInP₂S₆.", "In an early sample, Quantum ESPRESSO differs from VASP by 0.1% (2 cases, mostly below, and 0.8% at worst) in the polarisation, and 3.0% (2 cases, and 47% at worst) in the barrier. Each such percentage is the sum of the differences' sizes over the sum of the values'. A later case can differ by more than the sample's worst.", "Band edges and gaps weren't checked against measurements. These methods' gaps, HSE06's included, are usually under a free layer's quasiparticle gap."], "verdict": {"r²SCAN+rVV10": "The polar form is a local minimum.", "r²SCAN": "The polar form is a local minimum.", "PBEsol": "The polar form is a local minimum.", "LDA": "The polar form is a local minimum.", "methods_agree_on_whether_it_has_a_stable_polar_form": "yes"}, "form_relaxed_from_a_polar_start": {"r²SCAN+rVV10": {"lattice_A": [3.629], "thickness_A": 5.87, "polar_shift_A": 0.327}, "r²SCAN": {"lattice_A": [3.644], "thickness_A": 5.86, "polar_shift_A": 0.327}, "PBEsol": {"lattice_A": [3.623], "thickness_A": 5.87, "polar_shift_A": 0.34}, "LDA": {"lattice_A": [3.59], "thickness_A": 5.84, "polar_shift_A": 0.339}, "r²SCAN+rVV10_bonds_A": ["Ga: 1 S at 2.19, 3 S at 2.33", "Ga: 3 S at 2.37, 3 S at 2.60"], "tension_along_x_and_y_N_per_m": {"r²SCAN+rVV10": [1.55, 1.55], "r²SCAN": [1.52, 1.52], "PBEsol": [1.42, 1.42], "LDA": [1.5, 1.5]}, "polarisation_pC_per_m": {"r²SCAN+rVV10": -13.87, "r²SCAN": -13.66, "PBEsol": -12.86, "LDA": -13.21, "HSE06": -14.45}, "potential's_step_V": {"r²SCAN+rVV10": -1.567, "r²SCAN": -1.543, "PBEsol": -1.453, "LDA": -1.492, "HSE06": -1.632}, "gap_eV": {"r²SCAN+rVV10": 2.172, "r²SCAN": 2.137, "PBEsol": 1.662, "PBEsol with spin–orbit coupling": 1.661, "LDA": 1.663, "HSE06": 2.679}, "valence_and_conduction_edges_against_the_vacuum_above_eV": {"r²SCAN+rVV10": [-7.22, -5.048], "r²SCAN": [-7.215, -5.078], "PBEsol": [-6.849, -5.187], "PBEsol with spin–orbit coupling": [-6.848, -5.187], "LDA": [-6.996, -5.334], "HSE06": [-7.567, -4.888]}, "their_places": {"r²SCAN+rVV10": ["0.32 of the way from Γ to M", "Γ"], "PBEsol with spin–orbit coupling": ["0.31 of the way from Γ to M", "Γ"], "HSE06": ["0.32 of the way from Γ to M", "Γ"]}}, "other_forms'_energies_on_that_lattice_meV_per_cell": {"with sixfold metals and the middle anion centred (AbCaB)": {"r²SCAN+rVV10": 485.25, "r²SCAN": 538.0, "PBEsol": 384.52, "LDA": 368.67, "HSE06": 538.55}, "with both metals fourfold": {"r²SCAN+rVV10": 72.98, "r²SCAN": 54.0, "PBEsol": 108.28, "LDA": 120.74}, "polar, but stacked as AbBaC": {"r²SCAN+rVV10": 4.54, "r²SCAN": 4.19, "PBEsol": 5.77, "LDA": 6.86}}, "reversal_with_the_lattice_held": {"barrier_meV_per_cell": {"r²SCAN+rVV10": 72.99, "r²SCAN": 54.07, "PBEsol": 108.28, "LDA": 120.74, "HSE06": 55.21}, "methods_agree_that_the_top_is_above_the_polar_form": "yes", "route": {"r²SCAN+rVV10": "By the form with both metals fourfold, which is its top to within 0.5 meV.", "r²SCAN": "By the form with both metals fourfold, which is its top to within 0.5 meV.", "PBEsol": "By the form with both metals fourfold, which is its top to within 0.5 meV.", "LDA": "By the form with both metals fourfold, which is its top to within 0.5 meV."}, "r²SCAN+rVV10_path": {"note": "The second half is the first one's image.", "distance_over_all_atoms_A": [0.0, 0.31, 0.6, 0.91, 1.2, 1.52, 1.81, 2.09], "energy_meV_per_cell": [0.0, 6.8, 22.8, 42.9, 58.3, 68.6, 73.0, 73.0], "polar_shift_A": [0.33, 0.32, 0.29, 0.24, 0.19, 0.12, 0.06, 0.0], "potential's_step_V": [-1.57, -1.52, -1.39, -1.12, -0.87, -0.54, -0.26, 0.0], "bonds_at_the_top_A": ["Ga: 1 S at 2.20, 1 S at 2.31, 1 S at 2.34, 1 S at 2.36, 1 S at 3.42", "Ga: 1 S at 2.23, 1 S at 2.31, 1 S at 2.35, 1 S at 2.38, 1 S at 3.17, 1 S at 3.41"], "largest_force_left_at_the_top_eV_per_A": 0.063}}, "second_code": {"method": "PBEsol in Quantum ESPRESSO, with PseudoDojo's norm-conserving potentials at 90 Ry, on VASP's structures", "barrier_meV_per_cell": {"VASP": 108.28, "Quantum ESPRESSO": 113.41}, "polarisation_pC_per_m": {"VASP": -12.86, "Quantum ESPRESSO": -12.61}}, "r²SCAN+rVV10_structure_relaxed_from_a_polar_start": {"cell_A": [[3.1427, -1.8144, 0.0], [3.1427, 1.8144, 0.0], [0.0, 0.0, 20.0]], "fractional_positions": {"S": "0.0000 0.0000 0.3533; 0.3333 0.3333 0.5141; 0.0000 0.0000 0.6468", "Ga": "0.3333 0.3333 0.4045; 0.6667 0.6667 0.5910"}}, "run_times": ["PBEsol single point in Quantum ESPRESSO, 2 runs (5 atoms): 111 to 118 s each on 16 vCPUs (Intel Xeon)."]}